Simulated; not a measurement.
{"property": "capture of carriers at a defect's level", "host": "4H-SiC", "formula": "SiC", "space_group": "P6_3mc", "defect": "Al on a site of Si next to an interstitial O", "symbol": "Al_Si–O_i", "level": "(-2/-3)", "lies_on": "the quasi-cubic site of Si", "method": "Every value is calculated by DFT, and not measured, in our plane-wave PAW DFT code. Each is under its method's name: the screened hybrid HSE06; DD-r²SCAN, which is r²SCAN with a share of 1/ε∞ = 0.151 of unscreened exact exchange; the middle-range hybrid HISS; or plain r²SCAN, whose gap is too narrow. The cell has 160 sites, on r²SCAN's lattice, with a shifted 2×2×2 k-mesh and smooth cutoffs centred on 510 eV (HSE06 and HISS) and 540 eV (DD-r²SCAN and r²SCAN). Each charge's start came from a search of many sites, shapes and spins in r²SCAN and HSE06, on an earlier build. HSE06 relaxed those starts. To find two states that a downhill path joins, one charge's structure is then given the other charge and relaxed. Each method relaxed both states at those spins, and followed each along the line through the minima, with closed shells kept unpolarised. Lower electronic states were searched for at both minima's structures, and not at the other points. The points take a looser SCF tolerance than the default, which moved a test's energy by under 0.2 meV. Where the carrier leaves its orbital on the defect, the difference of the two curves is extended as a straight line. Levels have Kumagai and Oba's correction (Phys. Rev. B 89, 195205), and count from that method's own band edges. The ions beyond the cell are added, as a second vibration that a point charge displaces, to the relaxation energies, Huang–Rhys factors, light, barriers and cross-sections. Cross-sections follow Alkauskas, Yan and Van de Walle (Phys. Rev. B 90, 075202), on each method's anharmonic curves. All take HSE06's electron–phonon coupling with the bands within 26 meV of the edge, uncorrected for the cell's charge, and a point charge's Sommerfeld factor at HSE06's harmonic mean mass. That analysis is by our own code. There is no spin–orbit coupling, dispersion term, vibrational entropy or narrowing of the gap by vibrations.", "lab_check": {"result": "This kind missed most of the marks that were set before it was compared with measurements. Only its levels passed. The figures are HSE06's, mostly for Si, Ge and GaN, and no gate oxide or silicon nitride was checked.", "levels": "Passed in HSE06 and DD-r²SCAN, and missed in the other two. 55 of 57 were found, and missed by 0.13 eV on average (10% of the gap), and by up to 0.67. DD-r²SCAN's missed by 0.13, HISS's by 0.18 and r²SCAN's by 0.28. Differences within a host missed by 0.14 eV, which is 90% of their mean size, though those over 0.2 eV had the right sign in 93% of pairs. The only three in oxides (Ga₂O₃ and ZnO) were all about 0.4 eV too shallow (34 to 71% of their depth). HSE06's gaps of GaN and AlN are 8% too narrow, and the other hybrids' 5 to 16% too wide. Oxides' gaps may be further off.", "relaxation_energies": "Missed. 20 were too large by 0.17 eV on average (53% of the measured mean), as an offset and not a factor, and the other hybrids' were larger still. In GaN about 0.07 eV of that comes from how the measured ones are defined. Changes within a host were good to 28%, and those over 0.1 eV had the right sign in 96% of pairs. Ten phonon energies were 37% too low, largely as they leave out the ions beyond the cell.", "light": "Missed. All 16 energies were too low, by 0.45 eV on average (17%; DD-r²SCAN's missed by 12% and HISS's by 11%) and by up to 1.3 in ZnO, though changes over 0.2 eV within a host all had the right sign. Ten widths in GaN were within 11% on average, but their order was unreliable.", "cross_sections": "Missed badly. 30 of 44 got a value. The 16 that release under three times their relaxation energy were off by a median factor of 10, and by up to 10⁵. The other 14 were off by a median factor of about 6,000, and by up to 10¹⁰ or more, nearly all too low, as were all 7 at attractive centres.", "barriers": "Missed. The cross-sections' own had a value for only 11, which missed by 0.02 eV on average, or as much as their size. Of the 16 classical barriers on the curves, 8 were under 0.1 eV, and the rest were 0.12 to 2.3 eV. So a high barrier or a small cross-section here doesn't show that the real capture is slow."}, "known_error": "A random sample, of 69 levels of 25 defects, was repeated in HSE06 in a cell about twice as large, at one k-point. In gaps over 2 eV the levels moved by 0.3% of the gap on average, the relaxation energies by 1.5% of their mean and the barriers by 5% of theirs. In narrower gaps those were 1.3%, 7% and 27%, the last mostly in a few cases. Cross-sections typically moved under twofold, but at worst by over 10⁵ (in Ge). By the later, fuller set of those repeats, about one in nine distances between the minima, and one in seven Huang–Rhys factors, moved by 10% or more. Searching 26 crossings in all coordinates changed their barriers by about 20% of their mean, and lowered 5 by over 0.1 eV. In a small cell, VASP's HSE06 repeated 172 sums of the two relaxation energies to 0.3% of their mean in the wider gaps, and to 0.5% in the narrower. In one more it ended in another electronic state, and was 55% higher. A barrier that rests on an extended curve is rough. Searching 61 defects again, with three times the random moves, found a lower state at 7 of their 183 stable charges (4%).", "definitions": "Q is the mass-weighted distance along the straight line from the higher charge's minimum (x = 0) to the lower's (x = 1). A charge's relaxation energy is its energy at the other's structure above its own minimum. Its phonon energy is from the cell's curvature along Q about that minimum, and its Huang–Rhys factor counts the phonons in its relaxation. A barrier on the curves is the least classical energy at which the two states meet, with the carrier at its band's edge. Tunnelling or a crossing off the line can make a real activation energy far lower, and a repulsive centre's field adds to it. Marcus's is (released − λ)²/4λ, for the mean relaxation energy λ, where the two are within twofold. A capture is inverted if it releases more than the final charge's relaxation energy. Light's energies are vertical ones, between the level and that band's edge. They're given where they lie in the gap and both charges keep the carrier on the defect, and don't show that it glows. A width is at half height, for a Gaussian. It takes one vibration along the line for all those in the cell, and so is narrower than they would give wherever soft and stiff ones both take part. A cross-section is for direct capture by many phonons alone, into one final structure, and is the coefficient over √(3kT/m), with the density-of-states mass. It leaves out capture through excited or hydrogen-like states, other vibrations, Auger capture and light, so a real one can be far larger. The carrier is taken to be in its band, though many oxides trap holes by themselves. A host's atom between the sites, with an empty site beside it, has sometimes just swung aside by about 1 Å, with its bonds whole. A small v is a vacancy.", "notes_with_values_in_HSE06_unless_they_name_another_method": ["Some of these results are doubtful; see the notes after them."], "band_gap_eV": {"HSE06": 3.14, "DD-r²SCAN": 3.5, "HISS": 3.68, "r²SCAN": 2.61}, "level_above_valence_band_eV": {"HSE06": 1.72, "DD-r²SCAN": 1.87, "HISS": 2.03, "r²SCAN": 1.39}, "distance_between_the_minima_u½Å": {"HSE06": 1.68, "DD-r²SCAN": 1.7, "HISS": 1.85, "r²SCAN": 1.54}, "longest_move_of_an_atom_Å": {"HSE06": 0.22, "DD-r²SCAN": 0.22, "HISS": 0.23, "r²SCAN": 0.2}, "part_of_each_relaxation_energy_from_ions_beyond_the_cell_eV": 0.09, "states": [{"charge": -2, "net_spin_μB": 1, "structure_in_HSE06": "One Al lies on a 4-fold site of Si, with 1 O at 1.78 Å and 4 C at 1.98 to 2.35 Å. One O lies between the sites, with 3 Si at 1.76 to 1.91 Å, 1 Al at 1.78 Å and 1 C at 2.23 Å. Those two atoms are 1.78 Å apart.", "relaxation_energy_eV": {"HSE06": 0.57, "DD-r²SCAN": 0.6, "HISS": 0.83, "r²SCAN": 0.4}, "phonon_energy_meV": {"HSE06": 41, "DD-r²SCAN": 42, "HISS": 42, "r²SCAN": 41}, "Huang_Rhys_factor": {"HSE06": 12.0, "DD-r²SCAN": 13.0, "HISS": 18.0, "r²SCAN": 8.3}}, {"charge": -3, "net_spin_μB": 0, "structure_in_HSE06": "One Al lies on a 4-fold site of Si, with 1 O at 1.84 Å and 4 C at 2.03 to 2.06 Å. One O lies between the sites, with 3 Si at 1.75 to 1.77 Å and 1 Al at 1.84 Å. Those two atoms are 1.84 Å apart.", "relaxation_energy_eV": {"HSE06": 0.98, "DD-r²SCAN": 1.02, "HISS": 1.16, "r²SCAN": 0.86}, "phonon_energy_meV": {"HSE06": 57, "DD-r²SCAN": 58, "HISS": 59, "r²SCAN": 57}, "Huang_Rhys_factor": {"HSE06": 16.0, "DD-r²SCAN": 17.0, "HISS": 19.0, "r²SCAN": 14.0}}], "electron_capture": {"reaction": "Al_Si–O_i(-2) + e⁻ → Al_Si–O_i(-3)", "centre": "repulsive", "energy_released_eV": {"HSE06": 1.42, "DD-r²SCAN": 1.63, "HISS": 1.65, "r²SCAN": 1.22}, "barrier_on_the_curves_eV": {"HSE06": 0.04, "DD-r²SCAN": 0.08, "HISS": 0.05, "r²SCAN": 0.03}, "Marcus's_barrier_eV": {"HSE06": 0.13, "DD-r²SCAN": 0.21, "HISS": 0.11}, "emitted_light_eV": {"HSE06": 0.44, "DD-r²SCAN": 0.61, "HISS": 0.5, "r²SCAN": 0.36}, "absorbed_light_that_frees_the_carrier_eV": {"HSE06": 2.0, "DD-r²SCAN": 2.24, "HISS": 2.48, "r²SCAN": 1.62}, "direct_multiphonon_cross_section_at_300_K_cm²": {"HSE06": 1.9e-19, "DD-r²SCAN": 1.1e-19, "HISS": 1.7e-19, "r²SCAN": 2e-19}, "its_range_among_the_hybrids_in_decades": 0.2, "in_HSE06": {"coupling_eV_per_u½Å": 0.099, "coupling_taken_at": "Al_Si–O_i(-2)", "Sommerfeld_factor_at_300_K": 0.00034, "coefficient_at_300_K_cm³_per_s": 3.7e-12, "cross_section_cm²": {"150 K": 1.2e-20, "450 K": 7.2e-19}, "its_activation_energy_near_300_K_eV": 0.09}}, "hole_capture": {"reaction": "Al_Si–O_i(-3) + h⁺ → Al_Si–O_i(-2)", "centre": "attractive", "energy_released_eV": {"HSE06": 1.72, "DD-r²SCAN": 1.87, "HISS": 2.03, "r²SCAN": 1.39}, "barrier_rests_on_an_extended_curve_in": "DD-r²SCAN and HISS", "barrier_on_the_curves_eV": {"HSE06": "not found, as the level stops moving", "HISS": "0.6 to 1.1, by where the extension begins", "r²SCAN": "not found, as the level stops moving"}, "Marcus's_barrier_eV": {"HSE06": 0.28, "DD-r²SCAN": 0.35, "HISS": 0.27}, "emitted_light_eV": {"HSE06": 1.14, "DD-r²SCAN": 1.27, "HISS": 1.2, "r²SCAN": 0.99}, "its_width_at_0_K_eV": {"HISS": 0.4}, "absorbed_light_that_frees_the_carrier_eV": {"HSE06": 2.7, "DD-r²SCAN": 2.89, "HISS": 3.18, "r²SCAN": 2.25}, "doubts_on_the_cross_section": "An attractive centre often captures much faster through its hydrogen-like states.", "direct_multiphonon_cross_section_at_300_K_cm²": {"DD-r²SCAN": 3.9e-17}, "in_HSE06": {"coupling_eV_per_u½Å": 0.064, "coupling_taken_at": "Al_Si–O_i(-2)", "Sommerfeld_factor_at_300_K": 40.0}}, "agreement_between_methods": {"the_level_lies": {"in the gap's upper half": "HSE06, DD-r²SCAN, HISS and r²SCAN"}, "the_electron's_capture_is": {"inverted": "HSE06, DD-r²SCAN, HISS and r²SCAN"}, "the_hole's_capture_is": {"inverted": "HSE06, DD-r²SCAN, HISS and r²SCAN"}, "range_of_λ_among_the_hybrids_as_percent_of_its_mean": 25}, "atoms_in_HSE06": {"orbital_that_takes_the_carrier": "By Löwdin's projections at x = 0.5 and one k-point, which can make like atoms differ, it has 46% on C4 (mostly p), 12% on O1 (mostly p) and 6% on Al1 (mostly p), and 5% on the half of the atoms that is furthest from the defect.", "bonds_and_near_distances_that_change_most_Å_from_-2_to_-3": ["C4–Al1 2.354 → 2.045", "Si3–O1 1.907 → 1.774", "Si2–O1 1.860 → 1.754", "Al1–O1 1.782 → 1.841", "C1–Al1 1.975 → 2.034", "C3–Al1 2.012 → 2.055"], "columns": "atom | place at x = 0, in Å from the defect's middle | move to x = 1, in Å | moments at x = 0 and 1, in μB | Bader charges likewise", "nearest_atoms": ["Al1 | -0.14 -0.85 -0.24 | 0.14 0.10 -0.06 | 0.05 0.00 | 2.40 2.41", "O1 | 0.14 0.85 0.24 | -0.14 0.12 0.12 | 0.14 0.00 | -1.70 -1.80", "Si1 | 1.50 1.85 -0.27 | -0.05 -0.07 0.00 | 0.02 0.00 | 2.94 2.91", "Si2 | 0.04 0.92 2.09 | -0.04 0.02 0.01 | 0.01 0.00 | 2.90 2.90", "Si3 | -1.44 1.77 -0.31 | -0.01 0.01 0.04 | 0.01 0.00 | 2.90 2.91", "C1 | 0.01 -2.68 -0.97 | -0.01 0.01 0.00 | 0.02 0.00 | -2.90 -2.91", "C2 | -1.73 0.06 -1.04 | 0.02 0.01 -0.01 | 0.00 0.00 | -2.90 -2.89", "C3 | -0.01 -0.95 1.77 | 0.02 0.02 -0.01 | 0.00 0.00 | -2.90 -2.89", "C4 | 1.81 0.17 -1.08 | -0.10 -0.09 0.03 | 0.45 0.00 | -2.36 -2.89", "C5 | 1.64 1.92 1.66 | 0.01 -0.01 0.01 | 0.00 0.00 | -2.84 -2.83", "C6 | 0.01 2.84 -1.01 | -0.01 0.00 -0.02 | 0.00 0.00 | -2.83 -2.83", "C7 | -1.57 1.86 1.61 | -0.07 0.04 0.06 | 0.02 0.00 | -2.82 -2.83"]}, "curves_in_HSE06": {"columns": "x | Q in u½Å | the cell's energy in eV above its own minimum, of Al_Si–O_i(-2) | of Al_Si–O_i(-3). Brackets mark a point that the curve leaves out, as one charge's electrons are changing their state there or before it, and a dash one that wasn't obtained.", "points": ["-2.18 | -3.66 | 2.565 | (5.173)", "-1.58 | -2.65 | 1.389 | (4.051)", "-1.02 | -1.72 | 0.594 | (2.909)", "-0.49 | -0.83 | 0.139 | 1.792", "0.00 | 0.00 | 0.000 | 0.893", "0.25 | 0.42 | 0.036 | 0.529", "0.50 | 0.84 | 0.144 | 0.247", "0.75 | 1.26 | 0.316 | 0.065", "1.00 | 1.68 | (0.485) | 0.000", "1.37 | 2.30 | (0.674) | 0.165", "1.70 | 2.85 | (1.139) | 0.630", "2.01 | 3.37 | (1.941) | 1.435", "2.31 | 3.88 | (3.141) | 2.643"]}, "host_crystal": {"primitive_cell_Å": ["3.0779 0.0000 0.0000", "-1.5390 2.6655 0.0000", "0.0000 0.0000 10.0772"], "supercell_matrix": [[0, 4, 0], [2, -1, -1], [-5, -2, 0]], "nearest_image_Å": 12.3, "means_over_directions_in_r²SCAN": {"optical_permittivity": 6.64, "static_permittivity": 10.0, "mean_longitudinal_optical_phonon_meV": 121}, "masses_of_one_band_and_valley_in_HSE06": {"electron": {"density_of_states": 0.35, "harmonic_mean": 0.34}, "hole": {"density_of_states": 1.6, "harmonic_mean": 0.68}}}, "notes_on_the_results": {"notes_with_values_in_HSE06_unless_they_name_another_method": ["This Al_Si–O_i(-2) lies 0.44 eV above the lowest that was found at that charge, and so is metastable. The level between the two charges' lowest states is at 2.16 eV from the valence band's edge.", "Al_Si–O_i(-2) is never the lowest charge (a negative U), by at least 0.77 eV: -1 and -3 are equal at 2.93 eV from the valence band's edge.", "In the search for starts this pair at -2 and -3 lay above its separated parts at every Fermi level, so there it isn't bound, and would last only while they can't move.", "In HSE06 and r²SCAN the level stops moving along the line before it reaches the valence band. An excited state, which an extended curve may follow, or other motions could still take it there, so this doesn't show that holes are captured slowly.", "In HSE06, DD-r²SCAN and r²SCAN the carrier changes its orbital on the defect between the minima. The curves keep to one orbital, so barriers beyond that change are less sure."]}, "run_times": ["HSE06 relaxation and search for lower electronic states in our DFT code, 4 runs (161 atoms): 27 to 46 s each on one H100.", "HSE06 in our DFT code: both charges' relaxations, the points of both curves, and the searches for lower electronic states (161 atoms): 259 s on one H100.", "HSE06 relaxation of the perfect supercell, and band edges in the primitive cell, in our DFT code (160 atoms): 17 s on one H200.", "HSE06 electron–phonon couplings with the band edges in our DFT code (161 atoms): 173 s on one H100.", "DD-r²SCAN in our DFT code: both charges' relaxations, the points of both curves, and the searches for lower electronic states (161 atoms): 321 s on one H100.", "DD-r²SCAN relaxation of the perfect supercell, and band edges in the primitive cell, in our DFT code (160 atoms): 22 s on one H200.", "HISS in our DFT code: both charges' relaxations, the points of both curves, and the searches for lower electronic states (161 atoms): 318 s on one H100.", "HISS relaxation of the perfect supercell, and band edges in the primitive cell, in our DFT code (160 atoms): 24 s on one H200.", "r²SCAN in our DFT code: both charges' relaxations, the points of both curves, and the searches for lower electronic states (161 atoms): 1,965 s on 32 vCPUs (Intel Xeon Platinum 8488C).", "r²SCAN relaxation of the perfect supercell, and band edges in the primitive cell, in our DFT code (160 atoms): 27 s on 32 vCPUs (AMD EPYC)."]}